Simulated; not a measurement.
{"formula": "Sr2NiRuO6", "space_group": "P4/mnc", "property": "plasma frequency and Fermi velocity", "method": {"name": "r²SCAN+U (U = 2.4 eV on Ni)", "program": "The DFT code and BoltzTraP2 26.3.1", "known_error": "In our tests on 28 metals, its plasma frequencies missed the measured ones by 13% in the median and were mostly too high, most of all in the magnets Fe and FeSn, at 1.7 and 2.6 times the measured."}, "notes": ["BoltzTraP2 interpolated the bands from 224 irreducible k-points. The sums over the Fermi surface are at 300 K, without spin–orbit coupling. The plasma frequency is Drude's, unscreened. All electrons are taken to have one mean free path λ, which isn't calculated. Correlations that make electrons heavier are left out.", "These figures depend on the U, and this method can leave a real Mott insulator metallic.", "These are the figures of the magnetic order that is given, and can change much with that order.", "The remaining notes are on the crystal's structure and ground state.", "r²SCAN+U can choose the wrong magnetic order, or give one to a crystal that really has none."], "caution": "The crystal's structure or ground state is in some doubt; see the notes after the results.", "values": {"plasma_frequency_eV": 1.54, "rms_fermi_velocity_1e5_m_per_s": 1.54, "resistivity_times_mean_free_path_1e-16_ohm_m2": 33.7, "lowest_plasma_frequency_eV": 1.5, "highest_plasma_frequency_eV": 1.56, "resistivity_times_mean_free_path_along_best_axis_1e-16_ohm_m2": 31.9, "resistivity_times_mean_free_path_along_worst_axis_1e-16_ohm_m2": 37.9, "spin_polarisation_of_current_percent": 100}, "structure": {"cell": {"a": 5.512, "c": 7.915}, "sites": [["Sr", "4d", 0, 0.5, 0.25], ["Ni", "2a", 0, 0, 0], ["Ru", "2b", 0, 0, 0.5], ["O", "4e", 0, 0, 0.2573], ["O", "8h", 0.2284, 0.286, 0]], "relaxed_in": "r²SCAN+U (U = 2.4 eV on Ni)", "starting_structure": "a calculated one from the Alexandria database"}, "ground_state": {"method": "r²SCAN+U", "program": "dft", "energy_above_hull_meV_per_atom": 10, "magnetic_order": "ferromagnetic"}, "notes_on_the_results": {"notes": ["The plasma frequency is 1.56 eV in the ab plane and 1.50 along c, with a root mean square of 1.54.", "The resistivity times λ is 31.9 × 10⁻¹⁶ Ω m² in the ab plane and 37.9 along c, with a harmonic mean of 33.7.", "The mean plasma frequency is 1.54 eV for the majority spin and 0.00 eV for the minority spin, which add in squares. In these sums the two spins have 0.46 and 0.00 states per eV and atom. With one relaxation time, the current's spin polarisation is 100%, in favour of the majority spin.", "The remaining notes are on the crystal's structure and ground state.", "The Ru ions lie on a symmetry axis and, by a rough count from the net moment, may have their d level partly filled. Uniform strains that split it led to no clearly lower state, but no run started from a Jahn–Teller distortion that alternates from ion to ion. So r²SCAN+U could have missed a gap that needs such a distortion, or an order of the orbitals or charges.", "The crystal comes out as a metal with its U, which suits insulators: a U favours moments, and an order of charges or orbitals that would open a gap can be missed.", "The ground state leaves out spin–orbit coupling, which is strong on Ru, and can change or remove the moments, and with them the order and any gap."]}, "run_times": {"this_property": ["r²SCAN+U single point with band energies, 5 runs (20 atoms, 512 k-points, spin-polarised): from 22 s (bands at 100 k-points) to 1.7 min (bands at 224 k-points) on 16 vCPUs, summing to 5.7 min.", "BoltzTraP2, band interpolation and Boltzmann transport, 3 runs (20 atoms): from 2 s (8 bands, 40 irreducible k-points) to 3 s (10 bands, 224 irreducible k-points) on 4 vCPUs (AMD EPYC), summing to 7 s.", "Together these used 92 vCPU-minutes."]}}